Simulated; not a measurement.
{"formula": "Zr2Ti2In3", "space_group": "Cmmm", "property": "magnetic ground state among collinear orders", "method": {"name": "r²SCAN", "program": "dft", "known_error": "On metals with no moment on V to Ni or in an f shell in our tests, it told rightly whether a magnet has a net moment or is an antiferromagnet in 4 of 7, gave moments to 7 of 18 that have no magnetic order, and made weak magnets' moments several times too large. Its competing phases and elements may have used any of our builds. Put on one zero, their energies agreed within 0.13 meV per atom in nine of ten, but about one magnetic run in fifty ended in another state."}, "notes": ["The moments are spins alone, and a site's is that within a sphere whose radius is about 0.4 of its atom's shortest bond.", "A label such as In2 counts that element's sites, in the structure's order.", "r²SCAN can give a metal moments that are too large, or that the real one lacks, and can choose the wrong order."], "caution": "Some of these results are doubtful; see the notes after them.", "values": {"magnetic_order": "antiferromagnetic", "kind_of_order_is_decided_in_this_method": true, "net_moment_μB_per_formula_unit": 0.0, "site_moments_μB": {"Zr": [0.1, -0.1], "Ti": [1.12, -1.12], "In2": [0.04, -0.04]}, "list_of_orders": [{"order": "the ground state's order (spins opposed in none of the Ti–Ti pairs at 2.74 Å, none at 3.04 Å and all at 8.87 Å)", "energy_meV_per_magnetic_atom": -9.1}, {"order": "parallel spins", "energy_meV_per_magnetic_atom": 0}, {"order": "spins opposed in none of the Ti–Ti pairs at 2.74 Å, half at 3.04 Å and none at 8.87 Å", "energy_meV_per_magnetic_atom": 1.2}, {"order": "spins opposed in none of the Ti–Ti pairs at 2.74 Å, all at 3.04 Å and none at 8.87 Å", "energy_meV_per_magnetic_atom": 9.5}, {"order": "spins opposed in all of the Ti–Ti pairs at 2.74 Å, none at 3.04 Å and all at 8.87 Å (0.8 μB on Ti)", "energy_meV_per_magnetic_atom": 86}]}, "structure": {"cell": {"a": 4.595, "b": 20.77, "c": 3.03}, "sites": [["Zr", "4i", 0, 0.0737, 0], ["Ti", "4i", 0, 0.214, 0], ["In", "2c", 0.5, 0, 0.5], ["In", "4j", 0, 0.3445, 0.5]], "relaxed_in": "r²SCAN", "starting_structure": "a calculated one from the Alexandria database"}, "ground_state": {"method": "r²SCAN", "program": "dft", "energy_above_hull_meV_per_atom": 52}, "notes_on_the_results": {"notes": ["By their coarse meshes of k-points, the list's energies can be several meV off.", "Spins are parallel out to 7.68 Å, and opposed in all of the Ti–Ti pairs at 8.89 Å and in none at 9.09 Å. The spins form (010) layers 1.5 to 8.9 Å apart, two up and two down.", "This is the lowest state found from 14 collinear starts. The list's distances and energies, per Ti, are from rougher runs with fewer k-points, on the structure relaxed from parallel spins. With the two compared states relaxed and with the full k-points, this state lies 9.4 meV per Ti below parallel spins. The list leaves out further states, from +21 up."]}}